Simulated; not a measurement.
{"formula": "NaNbAs2O7", "space_group": "P1", "property": "electric field gradients and quadrupole couplings", "method": {"name": "r²SCAN", "program": "dft", "known_error": "In our tests on 74 crystals, 83 quadrupole couplings of various elements lay typically 10% from the measured ones, and within 25% four times in five, though small ones can be far off."}, "notes": ["The gradients are for atoms at rest. Vzz is the tensor's principal value of largest size. A coupling is the size of eQVzz/h, for the isotope's tabulated quadrupole moment Q (Stone, IAEA, INDC(NDS)-0833, 2021). A site's number counts its element's sites in the structure's order.", "The remaining notes are on the crystal's structure and ground state.", "In a wide-gap oxide of Ti, V, Nb, Ta, Mo or W, the gap in r²SCAN is typically 0 to 15% below the measured edge of absorption, by our tests."], "caution": "Some of these results are doubtful; see the notes after them.", "structure": {"cell": {"a": 5.2, "b": 5.15, "c": 6.555, "alpha": 103.32, "beta": 112.65, "gamma": 98.33}, "sites": [["Na", "1a", 0, 0, 0], ["Nb", "1a", 1.0123, 0.3228, 0.6015], ["As", "1a", 0.392, 0.8164, 0.4713], ["As", "1a", 0.5946, 0.5077, 0.1095], ["O", "1a", 0.1791, 0.0215, 0.3913], ["O", "1a", 0.3209, 0.6509, 0.6432], ["O", "1a", 0.3283, 0.2465, 0.8636], ["O", "1a", 0.324, 0.5571, 0.2241], ["O", "1a", 0.7627, 0.3022, 0.2761], ["O", "1a", 0.7473, -0.0259, 0.5898], ["O", "1a", 0.8919, 0.5364, 0.7695]], "relaxed_in": "r²SCAN", "starting_structure": "a calculated one from the Alexandria database"}, "values": {"sites": {"Na": {"Vzz_1e21_V_per_m2": -1.41, "asymmetry": 0.89, "isotope": "23Na", "quadrupole_coupling_size_MHz": 3.56, "highest_NQR_line_MHz": 2.0}, "Nb": {"Vzz_1e21_V_per_m2": 7.26, "asymmetry": 0.62, "isotope": "93Nb", "quadrupole_coupling_size_MHz": 56.2, "highest_NQR_line_MHz": 9.07}, "As1": {"Vzz_1e21_V_per_m2": 7.12, "asymmetry": 0.73, "Vzz_axis": "at 89° to its shortest bond (to O)", "isotope": "75As", "quadrupole_coupling_size_MHz": 53.5, "highest_NQR_line_MHz": 29.0}, "As2": {"Vzz_1e21_V_per_m2": -26.9, "asymmetry": 0.49, "Vzz_axis": "at 50° to its shortest bond (to O)", "isotope": "75As", "quadrupole_coupling_size_MHz": 202, "highest_NQR_line_MHz": 105}, "O1": {"Vzz_1e21_V_per_m2": 13.8, "asymmetry": 0.11, "isotope": "17O", "quadrupole_coupling_size_MHz": 8.57, "highest_NQR_line_MHz": 2.57}, "O2": {"Vzz_1e21_V_per_m2": 13.4, "asymmetry": 0.34, "isotope": "17O", "quadrupole_coupling_size_MHz": 8.32, "highest_NQR_line_MHz": 2.44}, "O3": {"Vzz_1e21_V_per_m2": 9.63, "asymmetry": 0.34, "isotope": "17O", "quadrupole_coupling_size_MHz": 5.96, "highest_NQR_line_MHz": 1.75}, "O4": {"Vzz_1e21_V_per_m2": 12.6, "asymmetry": 0.72, "isotope": "17O", "quadrupole_coupling_size_MHz": 7.79, "highest_NQR_line_MHz": 2.16}, "O5": {"Vzz_1e21_V_per_m2": 9.04, "asymmetry": 0.21, "isotope": "17O", "quadrupole_coupling_size_MHz": 5.6, "highest_NQR_line_MHz": 1.66}, "O6": {"Vzz_1e21_V_per_m2": 13.2, "asymmetry": 0.2, "isotope": "17O", "quadrupole_coupling_size_MHz": 8.18, "highest_NQR_line_MHz": 2.44}, "O7": {"Vzz_1e21_V_per_m2": -3.6, "asymmetry": 0.27, "isotope": "17O", "quadrupole_coupling_size_MHz": 2.23, "highest_NQR_line_MHz": 0.659}}}, "ground_state": {"method": "r²SCAN", "program": "dft", "energy_above_hull_meV_per_atom": 29, "magnetic_order": "none"}, "notes_on_the_results": {"notes": ["By Löwdin's projections, As1's p orbital along the axis of Vzz holds 0.65 electrons, and the two across it 0.66 each on average; As2's p orbital along the axis of Vzz holds 0.95 electrons, and the two across it 0.57 each on average. These counts move charge from anions to cations, so they compare only between sites with like neighbours, and to about 0.03 electron. In our tests such counts followed large changes of a gradient, but not always those of about 10%.", "Where the asymmetry is near 1, Vzz's sign and axis say little.", "The remaining notes are on the crystal's structure and ground state.", "The crystal's relaxation moved far from the starting structure."]}, "run_times": {"this_property": ["r²SCAN single point with electric field gradients (11 atoms, 245 k-points): 12 s on 16 vCPUs (Intel Xeon).", "r²SCAN single point (11 atoms, 245 k-points): 18 s on 16 vCPUs (Intel Xeon).", "Together these used 8.0 vCPU-minutes."]}}